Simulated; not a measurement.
{"formula": "Na2LiLaBr6", "space_group": "R3", "property": "band gap", "method": {"name": "HSE06, without phonons or spin–orbit coupling, but for the values that name the coupling", "program": "dft"}, "notes": ["The change that spin–orbit coupling makes to the gap is from HSE06 made self-consistent with it.", "Coordinates of k are in the reciprocal axes of the conventional cell."], "structure": {"cell": {"a": 7.257, "c": 19.683}, "sites": [["Na", "3a", 0, 0, 0], ["Na", "3a", 0, 0, 0.4993], ["Li", "3a", 0, 0, 0.1992], ["La", "3a", 0, 0, 0.6948], ["Br", "9b", 0.0271, 0.6874, 0.2663], ["Br", "9b", 0.0378, 0.3614, 0.7712]], "relaxed_in": "r²SCAN+rVV10", "starting_structure": "a calculated one from the Alexandria database"}, "values": {"band_gap_eV": 5.57, "gap_type": "indirect", "valence_top_at": "Γ", "conduction_bottom_at": "zone-boundary point k = (0, 0.5, 1)", "least_direct_gap_eV": 5.69, "least_direct_gap_at": "zone-boundary point k = (0, 0.5, 1)", "band_gap_with_spin_orbit_eV": 5.41, "least_direct_gap_with_spin_orbit_eV": 5.6}, "ground_state": {"method": "r²SCAN+rVV10", "program": "dft", "energy_above_hull_meV_per_atom": 59, "band_gap_eV": 4.46, "magnetic_order": "none"}, "notes_on_the_results": {"on_the_method": {"known_error": "In our tests on ten ionic halides to which it gave 4 to 6 eV, HSE06 was 1.1 to 2.6 eV narrower than the measured band gap."}}, "run_times": {"this_property": ["HSE06 single point with band energies (10 atoms, 25 k-points, bands at 3 k-points): 21 s on 16 vCPUs (Intel Xeon).", "r²SCAN+SOC single point with band energies (10 atoms, 25 k-points, with a search for the band edges over many further k-points): 13 s on 16 vCPUs (Intel Xeon).", "HSE06+SOC single point with band energies (10 atoms, 25 k-points, bands at 2 k-points): 4.4 min on 16 vCPUs (Intel Xeon).", "r²SCAN single point, 2 runs (10 atoms): 14 s (50 k-points) and 22 s (5×5×5 k-mesh) on 4 vCPUs (Intel Xeon).", "r²SCAN single point with band energies, 2 runs (10 atoms, 50 k-points): 17 s (bands at 10 k-points) and 21 s (bands at 41 k-points) on 4 vCPUs (Intel Xeon).", "Together these used 84 vCPU-minutes."]}}